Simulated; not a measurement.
{"formula": "InAs", "crystal": "InAs", "space_group": "F-43m", "property": "how much a point defect lowers the lattice thermal conductivity", "of": {"defect": "a vacancy on In's site", "site": "4a (0, 0, 0)", "charge": -3, "unpaired_electrons": 0, "masses_amu": {"In": 114.8}, "1e20_per_cm3_as_percent_of_the_atoms": 0.29}, "series": ["Defects on In's site in InAs, at a charge of −3, as scatterers of heat", "A vacancy on In's site in InAs, at each charge, as a scatterer of heat", "A vacancy on In's site in different crystals, at a charge of −3, as a scatterer of heat"], "method": {"programs": "VASP 6.6.1 for the forces, phono3py 4.13 for three-phonon scattering and the Boltzmann equation, FourPhonon 1.3 for four-phonon scattering, and our own scripts for the sum over the three lowest branches, isotope scattering (by Tamura's formula), relaxations, force constants and T-matrix", "steps": ["The defect was relaxed in r²SCAN from only 3 starting structures, which ended within 0.01 eV of each other, and the lowest was kept, so a lower structure may have been missed. Its charge and spin were chosen to give a closed shell, and we haven't checked that this charge is the stable one at any Fermi level.", "It was relaxed in r²SCAN in supercells of 64 and 216 sites, and from r²SCAN's structure in HSE06 and in PBEsol in 64, each at that method's own lattice constants, in a uniform background charge. Since one k-point can distort a defect in the small supercell, r²SCAN relaxed it there with 4 symmetric ones, and the force that one alone then leaves was taken out of the other two methods' relaxations. Its distances and stretching constants are given for the large supercell in r²SCAN, and for the small one in the other two.", "In each of those, force constants were calculated for the first neighbours of the vacant site, and for any far-moved or spin-bearing atoms and their neighbours, by moves of ±0.02 Å, with symmetry used for equivalent atoms. HSE06 and PBEsol take the change from the small supercell to the large one from r²SCAN. Further out, to about 12 Å, the change in the force constants comes from the defect's strain and the pure crystal's third-order constants.", "Each phonon's rate of scattering is the T-matrix's, which holds to all orders for one defect in an endless crystal (after Mingo and others, 2010). It's averaged over the defect's orientations, multiplied by the concentration, and added to the phonon's other rates. A rate that is given for a frequency is a weighted mean over the phonons within about 12% of it, each scaled to it as the fourth power (or within about 20% and as the square, for the pure crystal's). So near a sharp resonance it can be far from the rate at that very frequency. Mass and bonds interfere, so their separate parts don't add up to the whole. A resonance here is a frequency at which one scattering channel's phase shift rises through an odd multiple of π/2, where that channel scatters as strongly as it can. It may be sharp or very broad, and is counted only if the shift goes on by at least 0.1π before it falls back. The shifts are found with the crystal's spectrum smoothed over about 0.2% of its highest frequency, so a resonance that needs a sharper feature of that spectrum, such as a flat band's edge, isn't counted. In 200 tests on coarser grids of frequencies and wavevectors, 96% gave the same result within 3%. In the others the lowest resonance moved by up to 60%, or was found on only one grid.", "The pure crystal was relaxed in each method, at 0 K and with no thermal expansion. HSE06's was relaxed in r²SCAN with the hybrid's change in the forces and stress added, as found in a supercell of 64 atoms.", "Its harmonic force constants come from moving each atom by ±0.02 Å, in r²SCAN in a supercell of 216 atoms. HSE06's and PBEsol's are those, plus the method's own difference from r²SCAN in 64 atoms. Each supercell has one k-point, away from Γ, and a cutoff of 420 eV. The host's In has its d shell in the PAW core. The dipoles' long-range part has VASP's Born charges in PBEsol, and the electronic permittivity in HSE06 from our DFT code. It's multiplied by 1.01 in HSE06 and 0.86 in PBEsol, as fitted to their distant force constants.", "Its third- and fourth-order constants were fitted to the forces in small, randomly shaken supercells, in r²SCAN and in PBEsol. HSE06 has no fit of its own. It takes r²SCAN's, with the third order multiplied by 1.03, the ratio of the two methods' cubic forces in one shaken supercell.", "The conductivity is the lattice's alone, with three-phonon, four-phonon and natural isotope scattering, and is a mean over directions unless one is named. Relaxation times were summed over a mesh of 29,791 wavevectors, except in the three lowest branches, which our own script summed over 6,000 distinct ones that crowd towards Γ. There the three- and four-phonon rates are interpolated, with the three-phonon ones near Γ calculated on meshes two and four times as fine. For longer waves than were calculated, both are taken to fall as the square of the frequency. What the full solution of the Boltzmann equation adds to the relaxation times' result was taken from a mesh of 9,261 wavevectors, and the tunnelling between branches was added."], "known_error": "This method missed our pass mark against measurements at 300 K. For 11 impurities that give few free carriers, r²SCAN's added thermal resistivity is typically off by a factor of 1.6, either way, where the mark was 1.5. The worst three are off by 2.5 to 3, and the conductivity itself typically by 22%. Of 21 pairs of their samples that differ clearly, 15 are in the right order. A twelfth impurity gave no result. It's much worse for dopants that give free carriers. For five in Si, 3C-SiC and GaN, the measured added resistivity is typically four times r²SCAN's, and can be far more, probably because the carriers' own scattering is left out. So these values aren't those of a crystal with that many free carriers. The change in the force constants is cut off beyond the nearest atoms, in every method alike. Against r²SCAN's own forces for a frozen sound wave, on ten dopants, that put the bonds' part of the scattering off by about 10% in the middle of the acoustic band, and by a typical factor of 1.5 (2.7 at worst) at the lowest frequencies tested, either way. Against published calculations of 12 defects, r²SCAN's added resistivity is within 40% for nine. For three shallow dopants it's about two to four times smaller than theirs, which we haven't explained."}, "results": {"r²SCAN": {"mean_conductivity_at_300_K_without_free_carriers_W_per_m_K": {"pure": 25.3, "1e17 per cm³": 25.2, "1e18 per cm³": 24.4, "1e19 per cm³": 19.5, "1e20 per cm³": 9.93, "1e21 per cm³": 4.14}, "defects_per_cm3_that_lower_it_by": {"a tenth": 3.2e+18, "half": 5e+19}, "with_1e20_defects_per_cm3": {"fall_at_300_K_percent": 61, "added_thermal_resistivity_at_300_K_m_K_per_kW": 61, "other_conductivities_W_per_m_K": {"at 200 K": {"pure": 42.9, "with_defects": 13.4}, "at 400 K": {"pure": 17.5, "with_defects": 8.0}, "at 600 K": {"pure": 10.3, "with_defects": 5.79}, "with boundaries that limit free paths to 20 nm, at 300 K": {"pure": 3.37, "with_defects": 2.1}, "with boundaries that limit free paths to 100 nm, at 300 K": {"pure": 7.73, "with_defects": 3.43}, "with boundaries that limit free paths to 1000 nm, at 300 K": {"pure": 16.4, "with_defects": 5.6}}, "below_which_half_of_the_heat_is_carried_by_relaxation_times_at_300_K": {"frequency_THz": {"pure": 1.1}, "free_path_nm": {"pure": 420}}, "mean_scattering_rates_of_phonons_at_300_K_per_ns": {"0.5 THz": {"by_the_defects": 0.67, "in_the_pure_crystal": 2.8}, "1 THz": {"by_the_defects": 23, "in_the_pure_crystal": 5.0}, "1.5 THz": {"by_the_defects": 73, "in_the_pure_crystal": 29}, "2 THz": {"by_the_defects": 110, "in_the_pure_crystal": 100}}}, "lowest_resonance": {"frequency_THz": 2.4}, "the_neighbours_of_the_empty_site": [{"to": "4 As", "distance_Å": 2.26}], "In's_neighbours_in_the_pure_crystal": [{"to": "4 As", "distance_Å": 2.65, "stretching_constant_eV_per_Å2": 5.2}]}, "HSE06": {"mean_conductivity_at_300_K_without_free_carriers_W_per_m_K": {"pure": 28.4, "1e17 per cm³": 28.3, "1e18 per cm³": 27.2, "1e19 per cm³": 21.0, "1e20 per cm³": 10.5, "1e21 per cm³": 4.4}, "defects_per_cm3_that_lower_it_by": {"a tenth": 2.6e+18, "half": 4.2e+19}, "with_1e20_defects_per_cm3": {"fall_at_300_K_percent": 63, "added_thermal_resistivity_at_300_K_m_K_per_kW": 60, "other_conductivities_W_per_m_K": {"at 200 K": {"pure": 47.7, "with_defects": 14.1}, "at 400 K": {"pure": 19.9, "with_defects": 8.51}, "at 600 K": {"pure": 11.9, "with_defects": 6.2}, "with boundaries that limit free paths to 20 nm, at 300 K": {"pure": 3.5, "with_defects": 2.17}, "with boundaries that limit free paths to 100 nm, at 300 K": {"pure": 8.21, "with_defects": 3.52}, "with boundaries that limit free paths to 1000 nm, at 300 K": {"pure": 18.0, "with_defects": 5.74}}, "below_which_half_of_the_heat_is_carried_by_relaxation_times_at_300_K": {"frequency_THz": {"pure": 1.1}, "free_path_nm": {"pure": 470}}, "mean_scattering_rates_of_phonons_at_300_K_per_ns": {"0.5 THz": {"by_the_defects": 0.63, "in_the_pure_crystal": 2.5}, "1 THz": {"by_the_defects": 21, "in_the_pure_crystal": 4.1}, "1.5 THz": {"by_the_defects": 77, "in_the_pure_crystal": 23}, "2 THz": {"by_the_defects": 100, "in_the_pure_crystal": 88}}}, "lowest_resonance": {"frequency_THz": 2.4}, "the_neighbours_of_the_empty_site": [{"to": "4 As", "distance_Å": 2.3}], "In's_neighbours_in_the_pure_crystal": [{"to": "4 As", "distance_Å": 2.65, "stretching_constant_eV_per_Å2": 5.3}]}, "PBEsol": {"mean_conductivity_at_300_K_without_free_carriers_W_per_m_K": {"pure": 21.6, "1e17 per cm³": 21.5, "1e18 per cm³": 20.6, "1e19 per cm³": 15.9, "1e20 per cm³": 8.01, "1e21 per cm³": 3.25}, "defects_per_cm3_that_lower_it_by": {"a tenth": 2.5e+18, "half": 4.3e+19}, "with_1e20_defects_per_cm3": {"fall_at_300_K_percent": 63, "added_thermal_resistivity_at_300_K_m_K_per_kW": 79, "other_conductivities_W_per_m_K": {"at 200 K": {"pure": 37.1, "with_defects": 10.8}, "at 400 K": {"pure": 14.6, "with_defects": 6.4}, "at 600 K": {"pure": 8.51, "with_defects": 4.61}, "with boundaries that limit free paths to 20 nm, at 300 K": {"pure": 3.21, "with_defects": 1.92}, "with boundaries that limit free paths to 100 nm, at 300 K": {"pure": 7.06, "with_defects": 2.94}, "with boundaries that limit free paths to 1000 nm, at 300 K": {"pure": 14.2, "with_defects": 4.51}}, "below_which_half_of_the_heat_is_carried_by_relaxation_times_at_300_K": {"frequency_THz": {"pure": 1.0}, "free_path_nm": {"pure": 360}}, "mean_scattering_rates_of_phonons_at_300_K_per_ns": {"0.5 THz": {"by_the_defects": 1.3, "in_the_pure_crystal": 3.2}, "1 THz": {"by_the_defects": 49, "in_the_pure_crystal": 7.5}, "1.5 THz": {"by_the_defects": 85, "in_the_pure_crystal": 40}, "2 THz": {"by_the_defects": 96, "in_the_pure_crystal": 110}}}, "lowest_resonance": {"frequency_THz": 2.2}, "the_neighbours_of_the_empty_site": [{"to": "4 As", "distance_Å": 2.22}], "In's_neighbours_in_the_pure_crystal": [{"to": "4 As", "distance_Å": 2.65, "stretching_constant_eV_per_Å2": 5.2}]}}, "agreement": "At 300 K, 1e20 of these defects per cm³ lower the mean conductivity by 61% in r²SCAN, 63% in HSE06 and 63% in PBEsol. So the methods roughly agree on the added resistivity, whose largest value is 1.30 times the smallest. The lowest resonance is at 2.4 THz in r²SCAN, 2.4 THz in HSE06 and 2.2 THz in PBEsol.", "structure": {"host": {"cell_in_Å": {"r²SCAN": {"a": 6.131}, "HSE06": {"a": 6.109}, "PBEsol": {"a": 6.123}}, "sites_in_r²SCAN": [["In", "4a", 0.0, 0.0, 0.0], ["As", "4c", 0.25, 0.25, 0.25]], "starting_structure": "a measured one from the Crystallography Open Database"}, "nearby_atoms_in_r²SCAN_in_Å_from_the_empty_site_with_x_along_a_and_y_in_the_plane_of_a_and_b": [["As", 1.31, 1.31, 1.31], ["As", -1.31, -1.31, 1.31], ["As", -1.31, 1.31, -1.31], ["As", 1.31, -1.31, -1.31], ["In", 2.96, 2.96, 0.1], ["In", -2.96, -2.96, 0.1], ["In", -2.96, 0.1, -2.96], ["In", -0.1, 2.96, -2.96], ["In", 2.96, 0.1, 2.96], ["In", -0.1, -2.96, 2.96], ["In", 2.96, -2.96, -0.1], ["In", 0.1, -2.96, -2.96], ["In", 2.96, -0.1, -2.96], ["In", -2.96, 2.96, -0.1], ["In", -2.96, -0.1, 2.96], ["In", 0.1, 2.96, 2.96]]}, "notes": {"on all the methods": ["These values are for this defect alone, spread at random, with no clusters or precipitates. The higher concentrations may be far more than the crystal can dissolve.", "A charged defect comes with free carriers or with other defects that balance its charge, and their own scattering is left out, as is any heat that carriers conduct. For a shallow dopant, the free carriers can scatter more than the dopant does.", "The charge's pull on the ions is included only within the supercell. In 16 tests in r²SCAN, carrying it on to 11 Å by Coulomb's law typically raised the added resistivity by about 10% (from −4 to +21%), so it's probably a little low here, unless other charges screen that pull. The rates at the lowest frequencies typically rose by half, and at most nearly threefold, while some others fell. In 56 more tests it moved the lowest resonance by over 10% in about a tenth, and at most by a factor of two.", "Spin–orbit coupling is left out.", "In r²SCAN, the added resistivity at 1e20 per cm³ changes by 2.3% without the finest mesh of wavevectors, by relaxation times.", "In the small supercell, one k-point leaves a force of up to 0.15 eV/Å in r²SCAN on the structure that was relaxed with several. So the defect feels its periodic images strongly there, and the other methods' differences from r²SCAN are less sure.", "The pure crystal's band gap closes, or nearly so, at Γ in r²SCAN and PBEsol. The supercells' k-points avoid Γ, and have a gap.", "The pure crystal's own force constants and scattering rates were calculated once beforehand, in 125 core-hours, which the runs below leave out.", "VASP prints its BRMIX warning once in a charged cell's first, rough run, since that starts from neutral atoms' density. That one is harmless."], "on r²SCAN": ["Left free, it lost some of the symmetry of r²SCAN's structure in the small supercell, but gained only 2 meV by that. The single k-point lacks that symmetry too and is the likely cause, so it was relaxed again with the symmetry held, and that is the structure used."], "on PBEsol": ["Left free, it lost some of the symmetry of r²SCAN's structure in the small supercell, but gained only 1 meV by that. The single k-point lacks that symmetry too and is the likely cause, so it was relaxed again with the symmetry held, and that is the structure used."]}, "run_times": ["r²SCAN relaxation in VASP, 5 runs (63 to 215 atoms): 541 to 1,560 s each on 32 vCPUs (AMD EPYC, Intel Xeon).", "r²SCAN relaxation in VASP (63 atoms): 84 s on 16 vCPUs (AMD EPYC).", "r²SCAN force constants in VASP (63 atoms): 636 s on 16 vCPUs (AMD EPYC).", "the change in the force constants, and the supercell's stability, 4 runs: 2 s each on 4 vCPUs (AMD EPYC, Intel Xeon).", "r²SCAN force constants in VASP, 2 runs (215 atoms): 1,644 to 2,508 s each on 32 vCPUs (AMD EPYC).", "the T-matrix, and the Boltzmann equation in phono3py, 3 runs: 237 to 436 s each on 16 vCPUs (AMD EPYC, Intel Xeon).", "the scattering's phase shifts, for any resonances, 3 runs: 85 to 93 s each on 16 vCPUs (AMD EPYC, Intel Xeon).", "HSE06 relaxation in VASP (63 atoms): 422 s on 16 vCPUs (Intel Xeon).", "HSE06 force constants in VASP (63 atoms): 1,067 s on 16 vCPUs (AMD EPYC).", "PBEsol relaxation in VASP, 4 runs (63 atoms): 34 to 246 s each on 16 vCPUs (AMD EPYC, Intel Xeon).", "PBEsol force constants in VASP (63 atoms): 271 s on 16 vCPUs (AMD EPYC)."]}